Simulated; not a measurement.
{"title": "Selective deposition: binding and first reactions of HfCl₄ [hafnium tetrachloride] on Si(100)-(2×1), with one NH₂ and one H on each dimer, and every NH₂ on the same side of the row", "notation": "A star marks what is bound to the surface.", "series": [{"series": "Selective deposition: HfCl₄ [hafnium tetrachloride] on each surface", "what_changes": "the surface"}, {"series": "Selective deposition: each precursor on Si(100)-(2×1), with one NH₂ and one H on each dimer, and every NH₂ on the same side of the row", "what_changes": "the precursor"}], "method": {"slab": "The slab was cut from the bulk crystal, with 7 atomic layers and an H-capped back. The lowest 2 layers and their H are held. The top's arrangement is the lowest in DFT of several that annealing with the learned potential PET-MAD-S proposed. For this record DFT relaxed all but the 32 held atoms of the slab's 88 (Si₅₆N₄H₂₈), in a periodic cell of 10.87 by 10.87 Å at 90° (1.18 nm²) that is 30 Å high.", "dft": "Plane-wave PAW DFT, with a cutoff of 510 eV (around which the plane waves fade out), a 2×2 mesh of k-points shifted from Γ by 0.5 and 0.5 of a step, Gaussian smearing of 0.01 eV and a dipole correction. Each gas is one molecule in a box, at the same cutoff. Structures were converged on r²SCAN+rVV10's own forces, to 0.03 eV/Å unless a doubt says otherwise, by our optimiser, in which a learned potential only chooses the next point. Each energy is then a single point with a search for lower electronic states, magnetic ones included. The values in HSE06-D3(BJ), optB88-vdW, rev-vdW-DF2 and ωB97M-V are such single points on r²SCAN+rVV10's structures, and not those methods' own minima or saddles.", "search_for_poses": "Poses of the whole molecule were proposed by the learned potential PET-MAD-S 1.6.0 and another learned potential, from 208 starts and by brief heating. DFT relaxed 6 of the lowest. The bound state is the lowest that stayed whole, of those and of the reactions' own starts, and a lower one may exist.", "search_for_reactions": "The sorts of reaction were chosen by rule, from the molecule's groups and the face's sites. Each was searched with the potential PET-MAD (PET-MAD-S 1.6, learned from r²SCAN without spin), with D3(BJ) added, from many docked starts at a few sites of each kind and from the lowest poses, by climbing from half-made bonds and by driving them. A second search with a learned potential proposed further paths. DFT followed the likeliest paths of the likeliest sorts, going by their tops and by how firmly their products are held. A product is its own path's, and a lower one may lie at another site. A saddle has a negative curvature in DFT, and was followed down on both sides. No barrier was searched for between the gas, the bound state and a path's own start. A lower path, or another reaction altogether, may exist.", "warnings": "The optimiser's points go through the program's interface for dynamics, which can warn of a trajectory's energy whenever the search jumps to an unrelated structure. A real change of electronic state at a given structure shows against its single point, and is then listed as a doubt.", "states": "All of these are r²SCAN+rVV10's, unless a key names another method. An atom's number is its place in the cell, and a bonded neighbour is any atom within about 1.3 times the sum of the covalent radii, which at a saddle can be a mere contact. Energies count from the surface before the step, with any arriving gas far away. An imaginary wavenumber is from DFT's curvature along a direction that the optimiser's model gave, so its size is a lower limit. Bader's charges are left out where their basins were doubtful, and on a slab with covalent bonds between like atoms, where their signs can mislead. Löwdin's are on another scale, and are too positive by the electrons that their orbitals miss, as their mean shows. A slab's gap and edges are those of the whole thin slab at its k-points, surface states and underside included, so they aren't the material's own. Those points omit Γ, so they can overstate even the slab's gap, and serve only to compare states. Where a molecule has no bound empty level, its LUMO is a state of its box. The dipole is the whole cell's, and is positive where its positive end is on top. Lists of vibrations hold the other atoms still, and so can give a smaller imaginary one. Positions are those of the molecule and the atoms that hold it, with the vacuum along +z."}, "known_errors": ["This method's transition states missed our check against measurements: r²SCAN+rVV10 put 18 of 19, mostly of small molecules on silicon and metals, lower against the gas than experiments do, and was off by 0.38 eV on average (76% of their mean size, or 3.7 decades in a rate at 250 °C), and rev-vdW-DF2 by 0.30 eV (59%). A second check judged r²SCAN+rVV10's mean errors by pass marks that we fixed beforehand. Its measurements are mostly of small molecules, and its desorptions mostly of weakly bound ones, near 200 K. The 55 free-energy barriers to desorption from metals were 22% off, mostly too high, which passes, but is no better than guessing one value for all (rev-vdW-DF2 was 30% off, mostly too low, and misses). Without Au and Ag r²SCAN+rVV10's error is 32%, which would miss. The 31 on bare oxides and graphite were 18% off, which passes (rev-vdW-DF2 was 29% off, and misses). The 20 prefactors of desorption were 1.5 decades off, mostly too high, which only just passes, but is no better than guessing one value for all. The 16 free-energy barriers to a first reaction on metals were 26% off, mostly too low, which misses (rev-vdW-DF2 was 26% off, mostly too low, and misses). The 14 free-energy barriers to a layer's decomposition on metals were 51% off, mostly too high, which misses, and is no better than guessing one value for all (rev-vdW-DF2 was 50% off, and misses). The worst was four times too high, in a perfect layer that left its fragments no free site, and 3 more layers gave no value. The 10 chances that a precursor reacts at a collision were 4.2 decades off, too high in 8, which misses, and is no better than guessing one value for all (rev-vdW-DF2 was 4.0 decades off, too high in 8, and misses). About half of those references are our estimates from the dose that saturates a face, whereas the calculation is for its best site. The 12 chances that H₂ or CH₄ reacts at a collision with a metal were 1.6 decades off, too high in 12, which passes (rev-vdW-DF2 was 1.0 decades off, too high in 10, and passes). The 43 full layers' densities were 27% off, which misses. On metals the outcome was right for 42 of 43 molecules that react on heating, and 18 of 27 that leave whole, which misses. Another 5 of its slowest cases hadn't ended. No rate was checked for a precursor of Mo, Ru or Hf, on a native oxide, or for any precursor on a layer.", "In r²SCAN+rVV10, 39 bound states moved by 0.02 eV on average (1% of the binding), and by 0.2 eV at most. The tops of 34 fastest reactions moved by 0.11 eV (11% of the barrier): four were lower by 0.1 to 0.5 eV, and three were higher, the worst by 0.8 and 1.2 eV. Once a slower reaction's top fell by 0.5 eV, which made it the fastest. Both searches share their potentials and their rules for sites, so they can miss the same path.", "Outside the rates, energies are electronic ones, extrapolated to no smearing, with no zero-point, thermal or entropy terms and no spin–orbit coupling. They hold for this slab and coverage, and the slab's size wasn't varied for this case.", "The face is one ideal slab, without steps, defects or impurities other than any that its description names, and it carries one such molecule in each cell.", "These are calculated steps on ideal slabs, and no forecast of whether or where a film grows, even where the methods agree. A rule that we built on such steps called 22 of 50 published cases of selective deposition rightly (44%), where always saying “no selectivity” gets 25."], "binding": {"value": {"quantity": "adsorption energy, which is negative where it binds. With its sign turned it's the barrier to desorption, if none lies in the way of adsorption", "eV": {"r²SCAN+rVV10": -1.83, "HSE06-D3(BJ)": -2.0, "optB88-vdW": -1.76, "rev-vdW-DF2": -1.6, "ωB97M-V": -2.06}, "agreement": "The slab's 5 methods with dispersion agree on the sign, and span 0.46 eV, or 25% of r²SCAN+rVV10's value."}, "relaxed_poses_above_the_lowest_in_r²SCAN+rVV10_eV": "0.00, 0.00, 0.02, 0.02, 0.02, 0.03. These are the relaxations' own energies, before any search for a lower magnetic state.", "held_by": "2 bonds between its Hf and the face's N", "shortest_distances_Å": {"its Hf to the face's N": 2.41}, "its_most_stretched_bond": "Hf–Cl, by 5%", "states": {"the surface alone": {"bonded_neighbours_Å": {"N73": "H75 1.01, H74 1.01, Si49 1.74", "N76": "H77 1.01, H78 1.01, Si50 1.74"}, "loewdin_charges_e": {"N73": -0.86, "N76": -0.86, "mean of all atoms": 0.04}, "gap_eV": {"r²SCAN+rVV10": 1.51, "HSE06-D3(BJ)": 1.96}, "band_edges_from_the_vacuum_eV": {"r²SCAN+rVV10": {"highest_filled": -4.52, "lowest_empty": -3.01}, "HSE06-D3(BJ)": {"highest_filled": -4.82, "lowest_empty": -2.85}}, "dipole_e_Å": 0.43}, "the free molecule": {"bonded_neighbours_Å": {"Hf89": "Cl93 2.30, Cl90 2.30, Cl92 2.30, Cl91 2.30"}, "loewdin_charges_e": {"Hf89": 1.18, "mean of all atoms": 0.04}, "homo_lumo_gap_eV": {"r²SCAN+rVV10": 5.88, "HSE06-D3(BJ)": 6.82}}, "the bound molecule": {"bonded_neighbours_Å": {"N73": "H75 1.02, H74 1.02, Si49 1.80, Hf89 2.41", "N76": "H78 1.02, H77 1.02, Si50 1.80, Hf89 2.41", "Hf89": "Cl90 2.37, Cl92 2.37, Cl93 2.38, Cl91 2.42, N76 2.41, N73 2.41"}, "loewdin_charges_e": {"N73": -0.78, "N76": -0.78, "Hf89": 1.19, "mean of all atoms": 0.04}, "gap_eV": {"r²SCAN+rVV10": 1.52, "HSE06-D3(BJ)": 1.97}, "dipole_e_Å": -0.5}}, "vibrations": {"method": "r²SCAN+rVV10, harmonic, with imaginary wavenumbers written as negative", "moving_atoms": "H4Cl4HfN2", "zero_point_energy_less_the_reactants_eV": 0.11, "wavenumbers_per_cm": [3501, 3500, 3430, 3430, 1552, 1548, 974, 971, 956, 945, 597, 582, 537, 518, 358, 342, 337, 331, 329, 297, 211, 185, 143, 133, 121, 114, 91, 81, 57, 53, 43, 42, 24]}, "positions_Å": "Si49 3.27 4.88 14.94; Si50 5.99 7.60 14.94; N73 2.89 5.26 16.66; H74 2.88 4.39 17.20; H75 1.94 5.62 16.74; N76 5.61 7.99 16.66; H77 6.48 8.01 17.20; H78 5.24 8.93 16.73; Hf89 4.04 6.83 18.07; Cl90 2.48 5.96 19.62; Cl91 2.60 8.27 16.77; Cl92 4.91 8.39 19.62; Cl93 5.73 5.15 18.03"}, "reactions": [{"sort": "exchange of its Cl with the face's N–H", "equation": "N–H* + HfCl₄ → N–HfCl₃* + HCl (path 1 of 2)", "reacting_bonds": {"where_the_path's_search_began": "at an NH₂ bonded to one Si, with that group's own hydrogen", "bonds_to_form": ["Hf89–N86"], "bonds_to_break": ["N86–H87", "Hf89–Cl90"], "pairs_that_the_search_drew_together": ["H87–Cl90"]}, "outcome": "Two saddles were found on the path.", "doubts": ["Some of these results are doubtful; see the notes after them."], "values": [{"quantity": "barrier, from the bound molecule to the highest saddle", "eV": {"r²SCAN+rVV10": 1.47, "HSE06-D3(BJ)": 1.42, "optB88-vdW": 1.35, "rev-vdW-DF2": 1.33, "ωB97M-V": 1.54}, "agreement": "The slab's 5 methods with dispersion span 0.21 eV, or 14% of r²SCAN+rVV10's value."}, {"quantity": "energy of the highest saddle, from the reactants apart", "eV": {"r²SCAN+rVV10": -0.36, "HSE06-D3(BJ)": -0.59, "optB88-vdW": -0.42, "rev-vdW-DF2": -0.27, "ωB97M-V": -0.52}, "agreement": "The slab's 5 methods with dispersion agree on the sign, and span 0.32 eV, or 89% of r²SCAN+rVV10's value."}, {"quantity": "reaction energy with all the products on the surface, from the reactants apart", "eV": {"r²SCAN+rVV10": -0.39, "HSE06-D3(BJ)": -0.62, "optB88-vdW": -0.44, "rev-vdW-DF2": -0.29, "ωB97M-V": -0.55}, "agreement": "The slab's 5 methods with dispersion agree on the sign, and span 0.33 eV, or 85% of r²SCAN+rVV10's value."}, {"quantity": "reaction energy with the by-product in the gas, from the reactants apart"}, {"quantity": "desorption energy of the by-product, which includes the surface's relaxation afterwards, with no barrier searched for", "eV": {"r²SCAN+rVV10": 0.37, "HSE06-D3(BJ)": 0.39, "optB88-vdW": 0.39, "rev-vdW-DF2": 0.34, "ωB97M-V": 0.36}, "agreement": "The slab's 5 methods with dispersion agree on the sign, and span 0.05 eV, or 14% of r²SCAN+rVV10's value."}], "states": [{"state": "the path's start", "is": "a minimum", "energy_eV": -1.81, "lengths_Å": {"Hf89–N86": 2.42, "N86–H87": 1.02, "Hf89–Cl90": 2.37, "H87–Cl90": 2.88}, "bonded_neighbours_Å": {"N86": "H88 1.02, H87 1.02, Si56 1.81, Hf89 2.42", "H87": "N86 1.02", "Hf89": "Cl91 2.36, Cl90 2.37, Cl92 2.38, Cl93 2.41, N73 2.40, N86 2.42", "Cl90": "Hf89 2.37"}, "loewdin_charges_e": {"N86": -0.79, "H87": 0.34, "Hf89": 1.19, "Cl90": -0.33, "mean of all atoms": 0.04}, "gap_eV": {"r²SCAN+rVV10": 1.52, "HSE06-D3(BJ)": 1.97}, "dipole_e_Å": -0.5, "other_bonds_since_the_reactants": "N73–Hf89 formed"}, {"state": "saddle 1", "is": "a saddle", "energy_eV": -0.43, "lengths_Å": {"Hf89–N86": 2.18, "N86–H87": 1.1, "Hf89–Cl90": 3.54, "H87–Cl90": 1.78}, "angles_deg": {"H87–N86–Hf89": 100, "Cl90–Hf89–N86": 53}, "imaginary_wavenumber_per_cm": 76, "bonded_neighbours_Å": {"N86": "H88 1.02, H87 1.10, Si56 1.80, Hf89 2.18", "H87": "N86 1.10", "Hf89": "N86 2.18, N73 2.28, Cl91 2.30, Cl92 2.35, Cl93 2.41", "Cl90": "none"}, "loewdin_charges_e": {"N86": -0.78, "H87": 0.28, "Hf89": 1.27, "Cl90": -0.6, "mean of all atoms": 0.04}, "gap_eV": {"r²SCAN+rVV10": 1.5, "HSE06-D3(BJ)": 1.95}, "dipole_e_Å": -0.62, "other_bonds_since_the_reactants": "N73–Hf89 formed"}, {"state": "intermediate 1", "is": "a minimum", "energy_eV": -0.6, "lengths_Å": {"Hf89–N86": 2.17, "N86–H87": 1.1, "Hf89–Cl90": 4.39, "H87–Cl90": 1.83}, "other_bonds_since_the_reactants": "N73–Hf89 formed"}, {"state": "saddle 2", "is": "a saddle", "energy_eV": -0.36, "lengths_Å": {"Hf89–N86": 2.01, "N86–H87": 2.49, "Hf89–Cl90": 4.37, "H87–Cl90": 1.29}, "angles_deg": {"H87–N86–Hf89": 89, "Cl90–Hf89–N86": 52}, "imaginary_wavenumber_per_cm": 197, "bonded_neighbours_Å": {"N86": "H88 1.02, Si56 1.75, Hf89 2.01", "H87": "Cl90 1.29", "Hf89": "N86 2.01, N73 2.34, Cl91 2.32, Cl93 2.39, Cl92 2.41", "Cl90": "H87 1.29"}, "loewdin_charges_e": {"N86": -0.84, "H87": 0.26, "Hf89": 1.22, "Cl90": -0.19, "mean of all atoms": 0.04}, "gap_eV": {"r²SCAN+rVV10": 1.51, "HSE06-D3(BJ)": 1.95}, "dipole_e_Å": -0.21, "other_bonds_since_the_reactants": "N73–Hf89 formed"}, {"state": "the path's end", "is": "a minimum", "energy_eV": -0.39, "lengths_Å": {"Hf89–N86": 2.0, "N86–H87": 3.01, "Hf89–Cl90": 4.29, "H87–Cl90": 1.3}, "bonded_neighbours_Å": {"N86": "H88 1.02, Si56 1.74, Hf89 2.00", "H87": "Cl90 1.30", "Hf89": "N86 2.00, N73 2.33, Cl91 2.32, Cl93 2.39, Cl92 2.44", "Cl90": "H87 1.30"}, "loewdin_charges_e": {"N86": -0.83, "H87": 0.25, "Hf89": 1.22, "Cl90": -0.21, "mean of all atoms": 0.04}, "gap_eV": {"r²SCAN+rVV10": 1.51, "HSE06-D3(BJ)": 1.95}, "dipole_e_Å": -0.19, "other_bonds_since_the_reactants": "N73–Hf89 formed"}, {"state": "the surface after the step", "is": "a minimum", "lengths_Å": {"Hf89–N86": 2.0}, "bonded_neighbours_Å": {"N86": "H88 1.02, Si56 1.74, Hf89 2.00", "Hf89": "N86 2.00, N73 2.35, Cl91 2.33, Cl92 2.40, Cl93 2.41"}, "loewdin_charges_e": {"N86": -0.84, "Hf89": 1.24, "mean of all atoms": 0.04}, "gap_eV": {"r²SCAN+rVV10": 1.51, "HSE06-D3(BJ)": 1.95}, "band_edges_from_the_vacuum_eV": {"r²SCAN+rVV10": {"highest_filled": -5.44, "lowest_empty": -3.93}, "HSE06-D3(BJ)": {"highest_filled": -5.74, "lowest_empty": -3.79}}, "dipole_e_Å": -0.15, "other_bonds_since_the_reactants": "N73–Hf89 formed"}, {"state": "the leaving gas", "is": "a molecule of HCl", "lengths_Å": {"H87–Cl90": 1.28}, "bonded_neighbours_Å": {"H87": "Cl90 1.28", "Cl90": "H87 1.28"}, "loewdin_charges_e": {"H87": 0.28, "Cl90": -0.19, "mean of all atoms": 0.05}, "homo_lumo_gap_eV": {"r²SCAN+rVV10": 7.77, "HSE06-D3(BJ)": 8.29}}], "vibrations_at_its_top": {"method": "r²SCAN+rVV10, harmonic, with imaginary wavenumbers written as negative", "moving_atoms": "H4Cl4HfN2Si", "zero_point_energy_less_the_reactants_eV": -0.06, "wavenumbers_per_cm": [3506, 3499, 3420, 2804, 1547, 979, 969, 952, 810, 580, 569, 527, 394, 383, 373, 369, 352, 332, 313, 297, 253, 236, 220, 139, 130, 113, 85, 79, 69, 61, 54, 46, 44, 41, 26, -206]}, "positions_Å": {"saddle 2": "Si56 0.50 2.15 14.98; N73 2.84 5.26 16.68; N86 0.11 2.60 16.61; H87 0.97 0.77 18.07; H88 -0.80 2.29 16.95; Hf89 1.19 3.93 17.67; Cl90 0.41 -0.28 18.57; Cl91 0.47 3.79 19.87; Cl92 3.11 2.49 17.95; Cl93 -0.07 5.89 17.13", "the surface after the step": "Si56 0.50 2.16 14.97; N73 2.81 5.26 16.67; N86 0.10 2.62 16.60; H88 -0.72 2.17 16.99; Hf89 1.19 3.90 17.69; Cl91 0.46 3.70 19.89; Cl92 3.17 2.56 17.97; Cl93 -0.06 5.90 17.24"}, "notes_on_the_results": {"doubts": ["At saddle 2 none of the step's own bonds is clearly forming or breaking: each is either well beyond a bond's length or little changed by the unstable mode, in which H87 moves most. So it's either a very loose saddle or that of another motion on the way, such as a group's turning. Values that rest on it are this path's, and a better path may lie lower."]}}, {"sort": "exchange of its Cl with the face's N–H", "equation": "N–H* + HfCl₄ → N–HfCl₃* + HCl (path 2 of 2)", "reacting_bonds": {"where_the_path's_search_began": "at an NH₂ bonded to one Si, with the proton brought to an NH₂ bonded to one Si", "bonds_to_form": ["Hf89–N86"], "bonds_to_break": ["N86–H87", "Hf89–Cl91"], "pairs_that_the_search_drew_together": ["H87–Cl91", "H87–N83"]}, "outcome": "Two saddles were found on the path.", "values": [{"quantity": "barrier, from the bound molecule to the highest saddle", "eV": {"r²SCAN+rVV10": 1.2, "HSE06-D3(BJ)": 1.15, "optB88-vdW": 1.02, "rev-vdW-DF2": 0.98, "ωB97M-V": 1.4}, "agreement": "The slab's 5 methods with dispersion span 0.42 eV, or 35% of r²SCAN+rVV10's value."}, {"quantity": "energy of the highest saddle, from the reactants apart", "eV": {"r²SCAN+rVV10": -0.63, "HSE06-D3(BJ)": -0.86, "optB88-vdW": -0.74, "rev-vdW-DF2": -0.62, "ωB97M-V": -0.66}, "agreement": "The slab's 5 methods with dispersion agree on the sign, and span 0.24 eV, or 38% of r²SCAN+rVV10's value."}, {"quantity": "reaction energy with all the products on the surface, from the reactants apart", "eV": {"r²SCAN+rVV10": -0.65, "HSE06-D3(BJ)": -0.91, "optB88-vdW": -0.77, "rev-vdW-DF2": -0.65, "ωB97M-V": -0.73}, "agreement": "The slab's 5 methods with dispersion agree on the sign, and span 0.26 eV, or 40% of r²SCAN+rVV10's value."}, {"quantity": "reaction energy with the by-product in the gas, from the reactants apart"}, {"quantity": "desorption energy of the by-product, which includes the surface's relaxation afterwards, with no barrier searched for", "eV": {"r²SCAN+rVV10": 1.13, "HSE06-D3(BJ)": 1.19, "optB88-vdW": 1.14, "rev-vdW-DF2": 1.12, "ωB97M-V": 1.1}, "agreement": "The slab's 5 methods with dispersion agree on the sign, and span 0.09 eV, or 8% of r²SCAN+rVV10's value."}], "states": [{"state": "saddle 2", "is": "a saddle", "energy_eV": -0.63, "lengths_Å": {"Hf89–N86": 1.96, "N86–H87": 3.9, "Hf89–Cl91": 3.75, "H87–Cl91": 3.3, "H87–N83": 1.02}, "angles_deg": {"H87–N86–Hf89": 75, "Cl91–Hf89–N86": 54}, "imaginary_wavenumber_per_cm": 28, "bonded_neighbours_Å": {"N83": "H87 1.02, H84 1.03, H85 1.07, Si55 1.87", "N86": "H88 1.05, Si56 1.73, Hf89 1.96", "H87": "N83 1.02", "Hf89": "N86 1.96, Cl93 2.32, Cl90 2.33, Cl92 2.36", "Cl91": "none"}, "loewdin_charges_e": {"N83": -0.64, "N86": -0.83, "H87": 0.35, "Hf89": 1.24, "Cl91": -0.6, "mean of all atoms": 0.04}, "gap_eV": {"r²SCAN+rVV10": 1.52, "HSE06-D3(BJ)": 1.97}, "dipole_e_Å": -0.1}, {"state": "the path's end", "is": "a minimum", "energy_eV": -0.65, "lengths_Å": {"Hf89–N86": 1.96, "N86–H87": 3.83, "Hf89–Cl91": 4.2, "H87–Cl91": 3.39, "H87–N83": 1.02}, "bonded_neighbours_Å": {"N83": "H87 1.02, H84 1.03, H85 1.06, Si55 1.87", "N86": "H88 1.05, Si56 1.74, Hf89 1.96", "H87": "N83 1.02", "Hf89": "N86 1.96, Cl93 2.31, Cl90 2.33, Cl92 2.36", "Cl91": "none"}, "loewdin_charges_e": {"N83": -0.64, "N86": -0.83, "H87": 0.35, "Hf89": 1.23, "Cl91": -0.58, "mean of all atoms": 0.04}, "gap_eV": {"r²SCAN+rVV10": 1.52, "HSE06-D3(BJ)": 1.97}, "dipole_e_Å": 0.06}, {"state": "the surface after the step", "is": "a minimum", "lengths_Å": {"Hf89–N86": 1.99}, "bonded_neighbours_Å": {"N83": "H85 1.01, H84 1.01, Si55 1.74", "N86": "H88 1.02, Si56 1.76, Hf89 1.99", "Hf89": "N86 1.99, Cl93 2.31, Cl92 2.33, Cl90 2.34"}, "loewdin_charges_e": {"N83": -0.85, "N86": -0.85, "Hf89": 1.24, "mean of all atoms": 0.04}, "gap_eV": {"r²SCAN+rVV10": 1.49, "HSE06-D3(BJ)": 1.94}, "band_edges_from_the_vacuum_eV": {"r²SCAN+rVV10": {"highest_filled": -5.06, "lowest_empty": -3.57}, "HSE06-D3(BJ)": {"highest_filled": -5.35, "lowest_empty": -3.41}}, "dipole_e_Å": 0.07}], "notes_on_the_results": {"doubts": ["At its path's end the HCl has given its proton to another atom, so its desorption energy includes its forming again."]}}, {"sort": "exchange of its Cl with the face's Si–H", "equation": "Si–H* + HfCl₄ → Si–HfCl₃* + HCl", "reacting_bonds": {"where_the_path's_search_began": "at a SiH bonded to three Si, with that group's own hydrogen", "bonds_to_form": ["Hf89–Si52"], "bonds_to_break": ["Si52–H80", "Hf89–Cl91"], "pairs_that_the_search_drew_together": ["H80–Cl91"]}, "outcome": "Two saddles were found on the path. The product has a lower form, which a learned potential found and DFT relaxed, and the way to it wasn't calculated.", "values": [{"quantity": "barrier, from the bound molecule to the highest saddle", "eV": {"r²SCAN+rVV10": 2.34, "HSE06-D3(BJ)": 2.34, "optB88-vdW": 2.19, "rev-vdW-DF2": 2.1, "ωB97M-V": 2.73}, "agreement": "The slab's 5 methods with dispersion span 0.63 eV, or 27% of r²SCAN+rVV10's value."}, {"quantity": "energy of the highest saddle, from the reactants apart", "eV": {"r²SCAN+rVV10": 0.51, "HSE06-D3(BJ)": 0.34, "optB88-vdW": 0.42, "rev-vdW-DF2": 0.5, "ωB97M-V": 0.67}, "agreement": "The slab's 5 methods with dispersion agree on the sign, and span 0.33 eV, or 65% of r²SCAN+rVV10's value."}, {"quantity": "reaction energy with all the products on the surface, from the reactants apart", "eV": {"r²SCAN+rVV10": 0.4, "HSE06-D3(BJ)": 0.13, "optB88-vdW": 0.35, "rev-vdW-DF2": 0.42, "ωB97M-V": 0.34}, "agreement": "The slab's 5 methods with dispersion agree on the sign, and span 0.29 eV, or 72% of r²SCAN+rVV10's value."}, {"quantity": "reaction energy with the by-product in the gas, from the reactants apart"}, {"quantity": "the same, with the product in its settled form", "eV": {"r²SCAN+rVV10": 0.63, "HSE06-D3(BJ)": 0.31, "optB88-vdW": 0.59, "rev-vdW-DF2": 0.62, "ωB97M-V": 0.57}, "agreement": "The slab's 5 methods with dispersion agree on the sign, and span 0.32 eV, or 51% of r²SCAN+rVV10's value."}, {"quantity": "desorption energy of the by-product, which includes the surface's relaxation afterwards, with no barrier searched for", "eV": {"r²SCAN+rVV10": 0.37, "HSE06-D3(BJ)": 0.39, "optB88-vdW": 0.4, "rev-vdW-DF2": 0.35, "ωB97M-V": 0.31}, "agreement": "The slab's 5 methods with dispersion agree on the sign, and span 0.09 eV, or 24% of r²SCAN+rVV10's value."}], "notes": ["Where two minima follow each other on the path, the saddle between them wasn't located. They can differ in conformation or in bonding."], "states": [{"state": "saddle 2", "is": "a saddle", "energy_eV": 0.51, "lengths_Å": {"Hf89–Si52": 3.38, "Si52–H80": 1.73, "Hf89–Cl91": 4.82, "H80–Cl91": 1.64}, "angles_deg": {"H80–Si52–Hf89": 80, "Cl91–Hf89–Si52": 43}, "imaginary_wavenumber_per_cm": 516, "bonded_neighbours_Å": {"Si52": "H80 1.73, Si44 2.37, Si43 2.40, Si49 2.42", "H80": "Cl91 1.64, Si52 1.73", "Hf89": "N73 2.26, N76 2.49, Cl93 2.32, Cl92 2.33, Cl90 2.34", "Cl91": "H80 1.64"}, "loewdin_charges_e": {"Si52": -0.15, "H80": 0.11, "Hf89": 1.22, "Cl91": -0.45, "mean of all atoms": 0.04}, "gap_eV": {"r²SCAN+rVV10": 1.45, "HSE06-D3(BJ)": 1.9}, "dipole_e_Å": -0.14, "other_bonds_since_the_reactants": "N73–Hf89 and N76–Hf89 formed"}, {"state": "the path's end", "is": "a minimum", "energy_eV": 0.4, "lengths_Å": {"Hf89–Si52": 3.02, "Si52–H80": 2.3, "Hf89–Cl91": 4.64, "H80–Cl91": 1.34}, "bonded_neighbours_Å": {"Si52": "Si44 2.38, Si49 2.40, Si43 2.41, Hf89 3.02", "H80": "Cl91 1.34", "Hf89": "N73 2.28, N76 2.57, Cl92 2.33, Cl90 2.35, Cl93 2.36, Si52 3.02", "Cl91": "H80 1.34"}, "loewdin_charges_e": {"Si52": -0.32, "H80": 0.21, "Hf89": 1.19, "Cl91": -0.23, "mean of all atoms": 0.04}, "gap_eV": {"r²SCAN+rVV10": 1.52, "HSE06-D3(BJ)": 1.96}, "dipole_e_Å": -0.16, "other_bonds_since_the_reactants": "N73–Hf89 and N76–Hf89 formed"}, {"state": "the surface after the step", "is": "a minimum", "lengths_Å": {"Hf89–Si52": 2.93}, "bonded_neighbours_Å": {"Si52": "Si44 2.37, Si49 2.40, Si43 2.40, Hf89 2.93", "Hf89": "N73 2.29, N76 2.62, Cl92 2.33, Cl90 2.36, Cl93 2.38, Si52 2.93"}, "loewdin_charges_e": {"Si52": -0.29, "Hf89": 1.18, "mean of all atoms": 0.04}, "gap_eV": {"r²SCAN+rVV10": 1.54, "HSE06-D3(BJ)": 1.98}, "band_edges_from_the_vacuum_eV": {"r²SCAN+rVV10": {"highest_filled": -5.4, "lowest_empty": -3.86}, "HSE06-D3(BJ)": {"highest_filled": -5.7, "lowest_empty": -3.72}}, "dipole_e_Å": -0.12, "other_bonds_since_the_reactants": "N73–Hf89 and N76–Hf89 formed"}, {"state": "the settled product", "bonded_neighbours_Å": {"Si52": "Si44 2.35, Si43 2.36, Si49 2.39, Hf89 2.70", "Hf89": "Cl92 2.32, Cl90 2.36, Cl93 2.36, N73 2.34, Si52 2.70"}, "loewdin_charges_e": {"Si52": -0.25, "Hf89": 1.14, "mean of all atoms": 0.04}, "gap_eV": {"r²SCAN+rVV10": 1.53, "HSE06-D3(BJ)": 1.98}, "dipole_e_Å": 0.04}]}], "other_sorts_that_were_searched": [{"sort": "a swap of its Cl for the hydrogen of the face's Si–H", "equation": "Si–H* + HfCl₄ → Si–Cl* + HfHCl₃", "outcome": "The potential ranked it behind those above, so DFT didn't follow it."}], "rates": {"about": "Rates are by transition-state theory, from each named method's energies on r²SCAN+rVV10's structures, with a value for each temperature. The spread is the range of the methods' logarithms. rev-vdW-DF2 and optB88-vdW are close kin, so their agreement shows little. Gases are ideal, with their translation, rigid rotation, symmetry number and spin. Calculated vibrations are r²SCAN+rVV10's harmonic ones, of the whole molecule and of the surface's light atoms that it engages. A small imaginary one counts as real, and any under 50 cm⁻¹ is raised to that. Estimated vibrations come from a rule of ours, which turns a gas's rigid motions into soft vibrations and is fitted to calculated ones, so their prefactors are only typical ones. On 919 calculated states, most of them outside that fit, it misses the free energy's thermal part by 12% on average (about 13-fold in a rate at 280 °C), and by far more with bulky ligands, so it's shifted to match a like calculated state where there is one. Every site is taken to cover 0.2 nm², to match the calculated one, to ignore its neighbours and to trap each molecule that strikes it while it's empty. Desorption follows from that by detailed balance. “At once” marks a constant over kT/h, about 10¹³ s⁻¹, where this theory fails and no spread is given. A reaction's rate is how fast an unreacted site is converted for good, if that were its only reaction. A product can fall back until its by-product leaves, or until a further step uses it up, which is assumed to take a second. Only the time that a site spends unreacted is counted, so a rate can exceed that step's. The rate includes the wait for a molecule, so it can't exceed the collisions, and methods that all reach that limit may still differ on the barrier. Tunnelling, other conformers and a weakly bound molecule's free gliding are left out, so the spread isn't the whole error. These are single steps on an ideal face, and not rates of growth.", "celsius": [150, 250, 350, 450], "gas_pressure_Pa": 10, "log10_collisions_with_a_site_per_second": [4.2, 4.1, 4.1, 4.0], "the_whole_molecule": {"vibrations": "calculated", "entropy_of_adsorption_J_per_mol_K_at_250_C_and_1_bar": -201, "desorption": {"log10_prefactor_per_second_at_250_C": 18.4, "arrhenius_activation_energy_eV_at_250_C": {"r²SCAN+rVV10": 1.68, "rev-vdW-DF2": 1.46, "optB88-vdW": 1.62, "HSE06-D3(BJ)": 1.86, "ωB97M-V": 1.92}, "log10_rate_constant_per_second": {"r²SCAN+rVV10": [-1.7, 2.1, 4.7, 6.6], "rev-vdW-DF2": [1.0, 4.3, 6.6, 8.2], "optB88-vdW": [-1.0, 2.7, 5.2, 7.0], "HSE06-D3(BJ)": [-3.8, 0.4, 3.3, 5.4], "ωB97M-V": [-4.5, -0.1, 2.8, 5.0], "spread": [5.5, 4.4, 3.8, 3.2]}}, "log10_share_of_sites_taken_if_it_did_not_react": {"r²SCAN+rVV10": [0.0, 0.0, -0.7, -2.6], "rev-vdW-DF2": [0.0, -0.4, -2.5, -4.1], "optB88-vdW": [0.0, 0.0, -1.2, -3.0], "HSE06-D3(BJ)": [0.0, 0.0, -0.1, -1.3], "ωB97M-V": [0.0, 0.0, 0.0, -1.0], "spread": [0.0, 0.4, 2.5, 3.1]}}, "reactions": [{"equation": "N–H* + HfCl₄ → N–HfCl₃* + HCl (path 1 of 2)", "vibrations": "calculated", "over_its_transition_state_from_the_bound_molecule": {"log10_prefactor_per_second_at_250_C": 14.5, "arrhenius_activation_energy_eV_at_250_C": {"r²SCAN+rVV10": 1.36, "rev-vdW-DF2": 1.22, "optB88-vdW": 1.24, "HSE06-D3(BJ)": 1.31, "ωB97M-V": 1.43}, "log10_rate_constant_per_second": {"r²SCAN+rVV10": [-1.7, 1.4, 3.5, 5.0], "rev-vdW-DF2": [-0.1, 2.7, 4.6, 6.0], "optB88-vdW": [-0.3, 2.5, 4.5, 5.9], "HSE06-D3(BJ)": [-1.1, 1.9, 3.9, 5.4], "ωB97M-V": [-2.6, 0.7, 2.9, 4.5], "spread": [2.5, 2.0, 1.7, 1.5]}}, "log10_reverse_rate_constant_per_second": {"r²SCAN+rVV10": [12.5, 12.6, 12.6, 12.7], "rev-vdW-DF2": [12.5, 12.6, 12.6, 12.7], "optB88-vdW": [12.5, 12.6, 12.7, 12.7], "HSE06-D3(BJ)": [12.5, 12.6, 12.6, 12.7], "ωB97M-V": [12.5, 12.6, 12.6, 12.7], "spread": [0.0, 0.0, 0.1, 0.0]}, "desorption_of_its_by_product": {"log10_prefactor_per_second_at_250_C": 14.6, "arrhenius_activation_energy_eV_at_250_C": {"r²SCAN+rVV10": 0.29, "rev-vdW-DF2": 0.26, "optB88-vdW": 0.31, "HSE06-D3(BJ)": 0.31, "ωB97M-V": 0.28}, "log10_rate_constant_per_second": {"r²SCAN+rVV10": [11.1, 11.8, 12.2, 12.5], "rev-vdW-DF2": [11.5, 12.1, 12.5, 12.7], "optB88-vdW": [10.8, 11.6, 12.0, 12.4], "HSE06-D3(BJ)": [10.9, 11.6, 12.1, 12.4], "ωB97M-V": [11.2, 11.9, 12.3, 12.6], "spread": [0.7, 0.5, 0.5, 0.3]}}, "log10_chance_that_a_colliding_molecule_reacts_before_it_leaves": {"r²SCAN+rVV10": [-1.4, -1.6, -1.8, -2.0], "rev-vdW-DF2": [-2.2, -2.3, -2.4, -2.5], "optB88-vdW": [-1.0, -1.3, -1.5, -1.7], "HSE06-D3(BJ)": [0.0, -0.1, -0.3, -0.6], "ωB97M-V": [-0.1, -0.3, -0.6, -0.9], "spread": [2.2, 2.2, 2.1, 1.9]}, "log10_rate_per_site_per_second_if_it_were_the_only_reaction": {"r²SCAN+rVV10": [-3.1, 0.5, 2.2, 2.1], "rev-vdW-DF2": [-1.2, 1.6, 1.7, 1.6], "optB88-vdW": [-2.0, 1.4, 2.5, 2.4], "HSE06-D3(BJ)": [-2.7, 0.9, 3.1, 3.5], "ωB97M-V": [-3.9, -0.1, 2.3, 3.1], "spread": [2.7, 1.7, 1.4, 1.9]}}, {"equation": "N–H* + HfCl₄ → N–HfCl₃* + HCl (path 2 of 2)", "vibrations": "calculated and estimated", "over_its_transition_state_from_the_bound_molecule": {"log10_prefactor_per_second_at_250_C": 12.7, "log10_rate_constant_per_second": {"r²SCAN+rVV10": [-0.7, 1.9, 3.6, 4.9], "rev-vdW-DF2": [1.8, 3.9, 5.3, 6.3], "optB88-vdW": [1.4, 3.6, 5.0, 6.1], "HSE06-D3(BJ)": [-0.2, 2.3, 4.0, 5.2], "ωB97M-V": [-3.1, -0.1, 2.0, 3.5], "spread": [4.9, 4.0, 3.3, 2.8]}}, "log10_rate_per_site_per_second_if_it_were_the_only_reaction": {"r²SCAN+rVV10": [-9.0, -4.2, -1.7, -1.1], "rev-vdW-DF2": [-6.3, -2.4, -1.6, -1.1], "optB88-vdW": [-7.0, -2.6, -0.8, -0.4], "HSE06-D3(BJ)": [-8.8, -4.0, -0.9, 0.2], "ωB97M-V": [-10.5, -5.4, -2.0, -0.4], "spread": [4.2, 3.0, 1.2, 1.3]}}, {"equation": "Si–H* + HfCl₄ → Si–HfCl₃* + HCl", "vibrations": "calculated and estimated", "over_its_transition_state_from_the_bound_molecule": {"log10_prefactor_per_second_at_250_C": 14.5, "log10_rate_constant_per_second": {"r²SCAN+rVV10": [-12.0, -7.0, -3.5, -1.0], "rev-vdW-DF2": [-9.2, -4.7, -1.6, 0.6], "optB88-vdW": [-10.2, -5.5, -2.3, 0.0], "HSE06-D3(BJ)": [-12.1, -7.0, -3.6, -1.1], "ωB97M-V": [-16.7, -10.8, -6.7, -3.8], "spread": [7.5, 6.1, 5.1, 4.4]}}, "log10_rate_per_site_per_second_if_it_were_the_only_reaction": {"r²SCAN+rVV10": [-12.7, -7.3, -4.5, -3.7], "rev-vdW-DF2": [-9.9, -5.5, -4.3, -3.7], "optB88-vdW": [-11.6, -6.3, -4.0, -3.3], "HSE06-D3(BJ)": [-12.2, -7.1, -3.7, -2.4], "ωB97M-V": [-16.7, -10.8, -6.7, -4.7], "spread": [6.8, 5.3, 3.0, 2.3]}}]}, "run_times": ["placing of the adsorbate's starts, by geometry alone: 3 s on 4 vCPUs (AMD EPYC).", "relaxations with a learned potential, and not DFT, 2 runs (93 atoms): 1 to 27 s each on one shared H100.", "anneals by molecular dynamics, and relaxations with a learned potential, and not DFT, 4 runs (91 to 93 atoms): 37 to 62 s each on one shared H100.", "search for poses with the learned potential PET-MAD-S 1.6.0 and D3 (93 atoms): 680 s on 16 vCPUs (Intel Xeon).", "r²SCAN+rVV10 relaxation, with the learned potential PET-MAD choosing the steps, 15 runs (88 to 93 atoms): 34 to 341 s each on 16 vCPUs (AMD EPYC, Intel Xeon).", "r²SCAN+rVV10 single point, with a search for lower electronic states, 26 runs (88 to 93 atoms): 73 to 352 s each on 16 vCPUs (AMD EPYC, Intel Xeon).", "r²SCAN+rVV10 relaxation of a molecule in the DFT code, with the learned potential PET-MAD choosing the steps, 4 runs (2 to 5 atoms): 19 to 25 s each on 8 vCPUs (AMD EPYC, Intel Xeon).", "r²SCAN+rVV10 single point of a molecule in the DFT code, with a search for lower electronic states, 4 runs (2 to 5 atoms): 16 to 30 s each on 8 vCPUs (AMD EPYC, Intel Xeon).", "search for the step's paths with the learned potential PET-MAD and D3(BJ), 3 runs (93 atoms): 1,129 to 2,428 s each on 16 vCPUs (AMD EPYC, Intel Xeon).", "first guesses at the step's saddles with the learned potential PET-MAD and D3(BJ), 3 runs (93 atoms): 245 to 347 s each on 16 vCPUs (AMD EPYC, Intel Xeon).", "searches for saddles and their ends with a learned potential, and not DFT, 9 runs (93 atoms): 14 to 421 s each on one shared H100.", "turning groups about their bonds, with no energies, 3 runs: 2 s each on 4 vCPUs (Intel Xeon).", "checks of the proposed structures with the learned potential PET-MAD and D3(BJ), 3 runs (93 atoms): 171 to 308 s each on 8 vCPUs (AMD EPYC).", "r²SCAN+rVV10 search for saddles and their ends in the DFT code, with the learned potential PET-MAD choosing the steps, 3 runs (93 atoms): 409 to 2,783 s each on 32 vCPUs (AMD EPYC, Intel Xeon).", "rev-vdW-DF2 single point of a molecule in the DFT code, with a search for lower electronic states, 4 runs (2 to 5 atoms): 11 to 25 s each on 8 vCPUs (AMD EPYC, Intel Xeon).", "optB88-vdW single point of a molecule in the DFT code, with a search for lower electronic states, 4 runs (2 to 5 atoms): 12 to 24 s each on 8 vCPUs (AMD EPYC, Intel Xeon).", "HSE06-D3(BJ) single point of a molecule in the DFT code, with a search for lower electronic states, 4 runs (2 to 5 atoms): 11 to 25 s each on 8 vCPUs (AMD EPYC, Intel Xeon).", "ωB97M-V single point of a molecule in the DFT code, with a search for lower electronic states, 4 runs (2 to 5 atoms): 27 to 60 s each on 8 vCPUs (AMD EPYC, Intel Xeon).", "rev-vdW-DF2 single point, with a search for lower electronic states, 3 runs (88 to 93 atoms): 52 to 134 s each on 16 vCPUs (AMD EPYC, Intel Xeon).", "optB88-vdW single point, with a search for lower electronic states, 3 runs (88 to 93 atoms): 56 to 178 s each on 16 vCPUs (AMD EPYC, Intel Xeon).", "HSE06-D3(BJ) single point, with a search for lower electronic states, 3 runs (88 to 93 atoms): 299 to 785 s each on 16 vCPUs (Intel Xeon).", "ωB97M-V single point, with a search for lower electronic states, 3 runs (88 to 93 atoms): 996 to 3,871 s each on 16 vCPUs (AMD EPYC, Intel Xeon).", "rev-vdW-DF2 single points on 6 structures in the DFT code, with a search for lower electronic states (93 atoms): 820 s on 16 vCPUs (Intel Xeon).", "optB88-vdW single points on 6 structures in the DFT code, with a search for lower electronic states (93 atoms): 300 s on 16 vCPUs (AMD EPYC).", "HSE06-D3(BJ) single points on 6 structures in the DFT code, with a search for lower electronic states (93 atoms): 2,461 s on 16 vCPUs (AMD EPYC).", "ωB97M-V single points on 6 structures in the DFT code, with a search for lower electronic states (93 atoms): 13,674 s on 16 vCPUs (Intel Xeon).", "rev-vdW-DF2 single points on 5 structures in the DFT code, with a search for lower electronic states, 2 runs (93 atoms): 508 to 742 s each on 16 vCPUs (Intel Xeon).", "optB88-vdW single points on 5 structures in the DFT code, with a search for lower electronic states, 2 runs (93 atoms): 343 to 948 s each on 16 vCPUs (AMD EPYC, Intel Xeon).", "HSE06-D3(BJ) single points on 5 structures in the DFT code, with a search for lower electronic states, 2 runs (93 atoms): 2,872 to 4,301 s each on 16 vCPUs (Intel Xeon).", "ωB97M-V single points on 5 structures in the DFT code, with a search for lower electronic states, 2 runs (93 atoms): 6,954 to 8,087 s each on 16 vCPUs (AMD EPYC).", "r²SCAN+rVV10 search for saddles and their ends in the DFT code, with the learned potential PET-MAD choosing the steps, 2 runs (93 atoms): 912 to 1,102 s each on 16 vCPUs (AMD EPYC, Intel Xeon).", "r²SCAN+rVV10 force constants by finite differences in the DFT code, 8 runs (88 to 93 atoms): 377 to 2,700 s each on 16 vCPUs (AMD EPYC, Intel Xeon).", "r²SCAN+rVV10 force constants by finite differences in the DFT code, 2 runs (2 to 5 atoms): 51 to 136 s each on 8 vCPUs (Intel Xeon)."]}